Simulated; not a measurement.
{"step": "Al(CH3)F2* → Al(CH3)F* + F*", "face": "γ-TiAl(110)", "about": "Part of a network of reactions for the thermal atomic layer deposition of TiAl on itself. The slab was cut from the crystal at rev-vdW-DF2's lattice (a = 2.808, c = 4.064 Å), and is 8.4 Å thick, with its lowest 57% of atoms held and Al outermost. Its indices are those of the usual four-atom cell, whose a is √2 times that one. In rev-vdW-DF2 it had the lowest surface energy, by only 1 to 3%, of 8 endings of 5 low-index faces that aren't polar, each in its smallest cell, at chemical potentials midway between those of the film's equilibria with its two neighbouring solids. In rev-vdW-DF2's tests of this slab with Cl, CO and an adatom, a finer k-mesh than the energies' moved an energy of adsorption by up to 0.02 eV (1.3%), a wider cell (where the site was the same) by 0.02 eV (1.4%), and more held layers by 0.09 eV (6.0%), where the percentages are of those energies' mean size. The film is taken to be this form of the crystal, though it may grow in another, or be amorphous. The clean slab has no moment in rev-vdW-DF2, but r²SCAN+rVV10 has a magnetic state that is 5 meV an atom lower, which isn't used.", "method": "Plane-wave PAW DFT in our DFT code. rev-vdW-DF2 made the structures and vibrations, from starts that learned potentials proposed, and r²SCAN+rVV10, optB88-vdW and RPBE are single points on those structures. optB88-vdW is close kin to rev-vdW-DF2, so their agreement shows little, and RPBE has no dispersion, so it binds large fragments too weakly. A star marks what is adsorbed. Each fragment is alone in its cell on a clean face, where a film that grows is crowded and rough. Energies are electronic, with no zero-point energy unless they say so. The slab is Al48Ti36, with its lowest 48 atoms held, in a cell of 1.37 nm² by 25 Å, with a dipole correction. Its k-mesh is 2×2 shifted for structures and 3×3 for energies, which are extrapolated from a Gaussian smearing of 0.2 eV. Each energy had a search for lower electronic states. rev-vdW-DF2's also tested for a magnet, and the other methods have spin only where it found one. Wavenumbers are with the slab held still, so by the reduced mass the stretch of a bond to one of its atoms is too low, by up to about half where that atom is much the lighter. Reactants and products are each at their lowest found, and apart, from runs that aren't among those timed here. Free molecules and solids were relaxed in rev-vdW-DF2 too, in cells and meshes of their own, and each method has one cutoff for them and the slab. Atoms count as bonded within 1.22 times the sum of their covalent radii plus 0.1 Å, and hollows of different stacking aren't told apart.", "search": "The learned potential PET-MAD began 18 scans and 40 guesses with the bonds half made, and refined the lowest, which it also tried at 24 other places. Another learned potential climbed from 32 copies of the lowest tops. DFT tried 4 of the lowest paths, and a lower one may exist. Moves between sites and conformers are taken to be faster than the step. One calculator jumped between all these structures, which is the likely cause of any warning on its trajectory's energy.", "known_errors": ["Against 15 barriers of small molecules on Ru, Rh, Ir and NiAl, derived from measurements (three are those of functionals that match molecular beams, one of them RPBE), the mean absolute error was 0.41 eV (46% of the mean size) in rev-vdW-DF2, 0.50 (55%) in r²SCAN+rVV10, 0.35 (39%) in optB88-vdW and 0.16 (18%) in RPBE. On average rev-vdW-DF2 put the 7 from the gas 0.56 eV (77%) too low, the 5 splittings on the surface 0.29 eV (31%) too low and the 3 recombinations 0.28 eV (22%) too high. In rev-vdW-DF2, 29 differences between them of over 0.2 eV (0.87 on average) were 58% off, and 86% had the right sign. So rev-vdW-DF2 missed our pass mark (0.2 eV and 25%, with differences under 50% off and 85% right in sign). RPBE met it. Trends between faces are barely tested. No measured case had a halogen, a precursor or a large ligand, or was on Mo or a silicide.", "In all 26 whole reactions that were checked against tabulated enthalpies (of metal halides, carbonyls and RuO₄), all four methods put the way from the gaseous precursor to the film too far uphill, by a mean 1.6 to 1.9 eV a molecule (47% to 57% of the mean size). Their spread doesn't show this error, and how it's shared among the steps is unknown.", "A random 162 steps were searched again on PET-MAD alone, about three times as hard and from another seed. In rev-vdW-DF2 its top was over 0.1 eV lower (about 14% of a typical barrier) in 24, and that much higher in 11. Only 10 of the lower ones were converged saddles that lead to the products, and those were at most 0.5 eV lower.", "As a test of the program alone, VASP made r²SCAN+rVV10 single points on the same structures for 1099 steps of smaller fragments without spin. Its barriers differed from our DFT code's by a mean 0.004 eV (0.6% of their mean size), and by at most 0.03."], "outcome": "The top is a saddle that was converged on DFT's forces, with a negative curvature along its mode. DFT relaxations from its two sides gave the structures before and after it. Those could stop at 0.05 eV/Å, so either may be a shelf and no true minimum.", "top_above_the_reactants_eV": {"rev-vdW-DF2": 0.61, "r²SCAN+rVV10": 0.73, "optB88-vdW": 0.63, "RPBE": 0.59, "range": "0.14 eV, 22% of their mean size (0.12 eV without RPBE)"}, "top_above_the_free_molecule_eV": {"rev-vdW-DF2": -1.27, "r²SCAN+rVV10": -1.45, "optB88-vdW": -1.29, "RPBE": -0.7, "range": "0.75 eV, 64% of their mean size (0.18 eV without RPBE)", "signs": "agree"}, "reaction_energy_eV": {"rev-vdW-DF2": 0.43, "r²SCAN+rVV10": 0.51, "optB88-vdW": 0.45, "RPBE": 0.45, "range": "0.08 eV, 17% of their mean size (0.08 eV without RPBE)", "signs": "agree"}, "rates": {"about": "By transition-state theory, at kT/h over the highest in free energy of the top and the two sides, with no tunnelling, diffusion or count of equivalent paths. Where two fragments meet, a constant is per site, and is to be multiplied by both coverages. The adsorbate's atoms vibrate harmonically on a rigid slab, with imaginary modes and those under 50 cm⁻¹ raised to that, which understates the entropy of what is loosely bound.", "°C": [200, 300, 400], "forward": {"rev-vdW-DF2_zero_point_change_to_the_top_eV": -0.02, "rev-vdW-DF2_prefactor_over_the_top_at_300_°C_per_s": "1.3e+13", "log10_rate_constant_per_s": {"rev-vdW-DF2": [6.8, 7.9, 8.7], "r²SCAN+rVV10": [5.5, 6.9, 7.8], "optB88-vdW": [6.6, 7.8, 8.6], "RPBE": [7.1, 8.2, 8.9], "range": [1.6, 1.3, 1.1], "range_without_RPBE": [1.3, 1.0, 0.9]}}, "backward": {"rev-vdW-DF2_zero_point_change_to_the_top_eV": -0.01, "rev-vdW-DF2_prefactor_over_the_top_at_300_°C_per_s": "5.3e+12", "log10_rate_constant_per_s": {"rev-vdW-DF2": [10.8, 11.1, 11.4], "r²SCAN+rVV10": [10.4, 10.8, 11.1], "optB88-vdW": [10.9, 11.2, 11.5], "RPBE": [11.3, 11.6, 11.8], "range": [0.9, 0.8, 0.7], "range_without_RPBE": [0.5, 0.4, 0.4]}}, "from_the_gas": {"about": "Of an ideal gas that is trapped at every collision, and then either leaves or takes this step, on 15 sites a nm².", "collisions_per_site_and_s_at_10_Pa": [9000.0, 8200.0, 7600.0], "log10_chance_per_collision": {"rev-vdW-DF2": [0.0, 0.0, 0.0], "r²SCAN+rVV10": [0.0, 0.0, 0.0], "optB88-vdW": [0.0, 0.0, 0.0], "RPBE": [0.0, 0.0, -0.1], "range": [0.0, 0.0, 0.1], "range_without_RPBE": [0.0, 0.0, 0.0]}}}, "in_rev-vdW-DF2": {"apart": {"Al(CH3)F2*": "Al to 4 Al and 1 Ti; F to 1 Al (×2)", "Al(CH3)F*": "Al to 4 Al and 1 Ti; F to 1 Al", "F*": "F to 2 Al"}, "along_the_path": {"before": {"eV_against_the_top_on_the_structures_mesh": -0.59, "parting_Al1–F6_Å": 1.86, "bonded": "Al to 4 Al and 1 Ti; F to 1 Al (×2)"}, "top": {"eV_against_the_top_on_the_structures_mesh": 0.0, "parting_Al1–F6_Å": 3.16, "bonded": "Al to 4 Al and 1 Ti; F to 1 Al (×2)"}, "after": {"eV_against_the_top_on_the_structures_mesh": -0.16, "parting_Al1–F6_Å": 3.56, "bonded": "Al to 4 Al and 1 Ti; F to 2 Al; F to 1 Al"}}, "at_the_top": {"bonds_to_the_slab_Å": {"Al1–Ti(s)": [2.68], "Al1–Al(s)": [2.77, 2.85, 2.93, 3.04], "F6–Al(s)": [1.76], "F7–Al(s)": [1.87]}, "own_bonds_Å": {"Al1–C2": 1.96, "C2–H3": 1.1, "C2–H4": 1.1, "C2–H5": 1.1, "Al1–F7": 1.89}, "bader_charge_e": -1.46, "bader_charges_e": {"Al1": 1.16, "C2": -0.72, "H3": 0.01, "H4": -0.01, "H5": 0.01, "F6": -0.94, "F7": -0.98}, "work_function_eV": {"clean": 4.29, "with_it": 4.55}, "d_band_centre_of_the_bonded_atoms_when_clean_eV": 1.13, "largest_move_of_a_slab_atom_Å": 0.18, "wavenumbers_cm-1": "113i 53 66 95 102 116 147 187 203 332 424 467 623 632 661 1171 1396 1398 2930 3006 3008", "structure_Å": "Al1 0.00 0.00 1.42; C2 -0.63 0.64 3.17; H3 -1.48 0.03 3.51; H4 -0.95 1.69 3.13; H5 0.17 0.55 3.92; F6 -2.19 -2.27 1.61; F7 1.39 -1.19 1.88; Ti(s) -0.15 0.04 -1.26; Al(s) 2.00 -1.41 0.13; Al(s) -2.26 -1.33 0.12; Al(s) 1.96 1.46 -0.04; Al(s) -2.25 1.45 -0.02"}}, "notes": ["No barrier was sought between the gas and its adsorbed state."], "run_times": ["a search for a fragment's poses with the learned potential PET-MAD (91 atoms): 623 s on 16 vCPUs (AMD EPYC).", "a search for a step's saddles with the learned potential PET-MAD (91 atoms): 736 s on 16 vCPUs (AMD EPYC).", "rev-vdW-DF2 search for a saddle and its ends in our DFT code, with the learned potential PET-MAD choosing the steps, 2 runs (91 atoms): 518 to 587 s each on 16 vCPUs (AMD EPYC, Intel Xeon).", "rev-vdW-DF2 relaxation of a slab in our DFT code (84 atoms): 24 s on 16 vCPUs (AMD EPYC).", "rev-vdW-DF2 single point on a slab in our DFT code, with a search for lower electronic states, 3 runs (84 to 91 atoms): 22 to 470 s each on 16 vCPUs (AMD EPYC).", "r²SCAN+rVV10 single point on a slab in our DFT code, with a search for lower electronic states, 2 runs (84 to 91 atoms): 85 to 244 s each on 16 vCPUs (AMD EPYC, Intel Xeon).", "optB88-vdW single point on a slab in our DFT code, with a search for lower electronic states, 2 runs (84 to 91 atoms): 35 to 59 s each on 16 vCPUs (AMD EPYC).", "RPBE single point on a slab in our DFT code, with a search for lower electronic states, 2 runs (84 to 91 atoms): 26 to 78 s each on 16 vCPUs (AMD EPYC, Intel Xeon).", "searches for saddles and their ends with a learned potential, and not DFT (91 atoms): 9 s on one shared H100.", "rev-vdW-DF2 force constants of an adsorbate by finite differences in our DFT code, 2 runs (91 atoms): 311 to 354 s each on 16 vCPUs (AMD EPYC, Intel Xeon)."]}